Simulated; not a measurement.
{"material": "amorphous Si₈₄C₁₆ at 2.512 g/cm³", "nominal_atomic_percent": {"C": 16.0, "Si": 84.0}, "how_its_cells_were_made": "Learned potentials (NEPs) cooled 6 melts of about 100 atoms (starting temperature 2600 to 3400 K) at 6.3 to 110 K/ps, at the stated density. Of several coolings of each, the amorphous one of lowest energy was annealed by the learned potential PET-MAD. The amorphous ones were 1 from NEP89 and 5 from the NEP fitted to PBEsol. VASP, in r²SCAN+rVV10 without spin, then relaxed each glass's atoms at 0 K. Springs hindered gas molecules from forming while it was hot. The density is an input. So fast a quench leaves far more dangling bonds than a real film has, and the composition may really crystallise or unmix.", "cells": 6, "density": {"method": "It's an input.", "g_per_cm3": 2.51}, "pressure": {"method": "The static pressure at that density, in r²SCAN+rVV10 by our DFT code.", "known_error": "It was within 1.5 GPa of VASP's in 19 films. It depends on the quench, and isn't a prediction of a deposited film's stress.", "gpa": -0.3}, "thermal_conductivity": {"method": "Calculated by the harmonic theory of Allen and Feldman, in r²SCAN+rVV10 without spin, by our plane-wave PAW DFT code. That relaxed each cell's atoms again at its volume, to 0.003 eV/Å, and found its force constants by perturbation theory, at 500 eV and the k-point (¼, ¼, ¼). They were interpolated to 4×4×4 wavevectors, with the long-ranged forces of the Born charges. Those forces are left out in cells 1, 3, 4, 5 and 6, where the filled and empty levels at that k-point, which may be a defect's, lie within 0.5 eV, and the levels there are smeared by 0.05 eV. A mode's diffusivity sums its couplings to the others by the heat flux, and we gave that sum's delta function a Gaussian's standard deviation of 1.2 to 1.3 meV, which is four spacings of the lower half of the modes. The modes have Bose–Einstein statistics, and the structure is frozen at every temperature. Anharmonicity, the long free paths of sound waves, any electrons' heat and a film's interfaces are left out.", "known_error": "It failed its check, and can read far too low. For 17 films of silicon nitride, silicon and carbon at room temperature, it gave a median 0.7 of the measured value, and 0.4 to 1.0 for eight in ten. It told them apart no better than one constant does. Hydrogenated silicon came out at a third of the measured value, and a bulk diamond-like carbon at under a tenth. Three carbon films read 0.8 to 1.5 at room temperature, and 0.4 to 0.9 at 100 K.", "numerical_tests": "In tests on ten networks' cells, more k-points moved the value at 300 K by 1% or less, and the Born charges' forces by up to 3%. Twice the atoms raised silicon's by 11%. VASP's force constants, with our own sum, agreed within about 1% in one cell.", "cautions": ["Some of these results are doubtful; see the notes after them."], "at_300_k_w_per_m_k": 0.766, "its_standard_error_over_the_cells": 0.02, "by_cell_at_300_k_w_per_m_k": {"1": 0.746, "2": 0.806, "3": 0.787, "4": 0.729, "5": 0.725, "6": 0.804}, "thermal_diffusivity_at_300_k_mm2_per_s": 0.418, "by_temperature_w_per_m_k": {"100 K": 0.414, "150 K": 0.574, "200 K": 0.67, "250 K": 0.729, "300 K": 0.766, "400 K": 0.808, "500 K": 0.83, "600 K": 0.842}, "notes_on_the_results": {"cautions": ["In every cell, halving or doubling the Gaussian changes the value at 100 K by 10 to 17%."]}}, "minimum_thermal_conductivity": {"method": "Cahill and Pohl's formula, for comparison, with the speeds of sound from Voigt's averages of VASP's r²SCAN+rVV10 elastic constants. For those a learned potential proposed how the ions follow a strain.", "known_error": "For 17 films, the value at 300 K was a median 0.75 of the measured one, and 0.55 to 1.5 for eight in ten. It told them apart no better than one constant does.", "longitudinal_and_transverse_speeds_km_per_s": [8.24, 4.81], "at_300_k_w_per_m_k": 1.2, "at_high_temperature_w_per_m_k": 1.5}, "thermodynamics": {"method": "Our harmonic sums over the same r²SCAN+rVV10 modes of our DFT code, at constant volume.", "known_error": "They weren't checked against measurements. They leave out anharmonicity, expansion, the glass transition and the configurational entropy.", "heat_capacity_j_per_g_k": {"100 K": 0.261, "150 K": 0.431, "200 K": 0.563, "250 K": 0.66, "300 K": 0.73, "400 K": 0.818, "500 K": 0.868, "600 K": 0.899}, "vibrational_entropy_at_300_k_j_per_k_and_mole_of_atoms": 17.4, "zero_point_energy_mev_per_atom": 71.1}, "vibrations": {"method": "Our sums over the same harmonic r²SCAN+rVV10 modes and Allen–Feldman diffusivities of our DFT code, with the cells pooled. A participation ratio is 1 where all atoms share a mode's energy equally.", "known_error": "They weren't checked against measurements. In four cells of various glasses, VASP's wavenumbers agreed within about 5 cm⁻¹ (root mean square). So small a cell describes the lowest band poorly, and overstates a localised mode's participation ratio.", "columns": ["per cent of the modes", "their mean diffusivity in mm²/s", "per cent of the conductivity at 300 K", "their mean participation ratio at Γ", "per cent of the infrared intensity at Γ, by the Born charges of cell 2"], "by_wavenumber_per_cm": {"0 to 50": [0.2, 4.699, 3.4, null, 0.0], "50 to 100": [2.6, 1.514, 12.4, 0.28, 0.1], "100 to 150": [8.8, 0.608, 16.7, 0.43, 0.9], "150 to 200": [11.9, 0.506, 18.2, 0.47, 0.8], "200 to 250": [7.6, 0.549, 12.2, 0.45, 0.6], "250 to 300": [7.2, 0.528, 10.5, 0.46, 0.8], "300 to 350": [8.2, 0.452, 9.7, 0.46, 1.5], "350 to 400": [8.8, 0.328, 7.1, 0.43, 2.4], "400 to 450": [10.6, 0.209, 5.1, 0.39, 1.9], "450 to 500": [11.0, 0.14, 3.3, 0.34, 2.0], "500 to 550": [6.6, 0.066, 0.9, 0.19, 1.7], "550 to 600": [1.5, 0.017, 0.0, 0.06, 2.8], "600 to 650": [2.4, 0.021, 0.1, 0.06, 6.5], "650 to 700": [2.5, 0.03, 0.1, 0.06, 6.8], "700 to 750": [3.4, 0.024, 0.1, 0.07, 16.1], "750 to 800": [3.2, 0.03, 0.1, 0.07, 25.3], "800 to 850": [2.1, 0.026, 0.1, 0.06, 17.5], "850 to 900": [0.8, 0.009, 0.0, 0.04, 9.5], "900 to 950": [0.3, 0.002, 0.0, 0.02, 1.7], "950 to 1000": [0.3, 0.001, 0.0, 0.02, 1.1]}}, "run_times": ["r²SCAN+rVV10 relaxation, perturbation theory and Allen–Feldman sums in our DFT code, 5 runs (100 atoms): 589 to 698 s each on 16 vCPUs (AMD EPYC).", "r²SCAN+rVV10 relaxation, perturbation theory with a field and Allen–Feldman sums in our DFT code (100 atoms): 766 s on 16 vCPUs (AMD EPYC)."]}